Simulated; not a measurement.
{"formula": "Nb5Ge3", "space_group": "I4/mcm", "property": "relaxed structure and ground state", "method": {"name": "revPBE+D3", "program": "dft", "in_general": "The crystal is relaxed with density functional theory in a plane-wave PAW code, using revPBE+D3, with spin. That is revPBE, a GGA functional, with the D3(BJ) correction for dispersion forces. DFT starts from a learned potential's guess (PET-MAD or PET-OMat) where that lies near the starting structure, and from the starting structure too where the guess goes far. A few collinear magnetic orders are tried wherever a moment survives, and the relaxation keeps the starting symmetry unless such an order lowers it. All this is at 0 K, for perfectly ordered crystals, without zero-point energy, spin–orbit coupling or a Hubbard U."}, "structure": {"cell": {"a": 10.058, "c": 5.053}, "sites": [["Nb", "4b", 0, 0.5, 0.25], ["Nb", "16k", 0.0762, 0.2225, 0], ["Ge", "4a", 0, 0, 0.25], ["Ge", "8h", 0.1658, 0.6658, 0]], "relaxed_in": "revPBE+D3", "starting_structure": "a calculated one from the Materials Project", "before_relaxation": {"space_group": "I4/mcm", "cell": {"a": 10.213, "c": 5.162}, "sites": [["Nb", "4b", 0, 0.5, 0.25], ["Nb", "16k", 0.0757, 0.2223, 0], ["Ge", "4a", 0, 0, 0.25], ["Ge", "8h", 0.1652, 0.6652, 0]]}}, "values": {"volume_Å3_per_atom": 15.97, "density_g_per_cm3": 8.87, "formation_energy_eV_per_atom": -0.591, "band_gap_eV": 0.0, "magnetic_order": "none"}, "notes_on_the_results": {"notes": ["Relaxed Nb₅Ge₃: space group I4/mcm, 16 atoms in the primitive cell, 15.97 Å³ per atom, 8.87 g/cm³", "Neighbours: Nb1 has 10 Nb (2 at 2.53 and 8 at 3.16 Å) and 4 Ge at 2.68 Å. Nb2 has 6 Ge (1 at 2.66, 3 at 2.68 and 2 at 2.91 Å) and 9 Nb at 2.86 to 3.34 Å. Ge1 has 2 Ge at 2.53 Å and 8 Nb at 2.68 Å. Ge2 has 10 Nb (2 at 2.66, 4 at 2.68 and 4 at 2.91 Å).", "Formation energy: −0.591 eV per atom, from bcc Nb (space group Im-3m) and Ge (space group Fd-3m).", "Magnetism: no moments. No lower state came from starting with parallel spins.", "Band gap (revPBE+D3): none, so it is a metal. The density of states at the Fermi level, averaged over about 0.1 eV, is 0.47 per eV per atom."]}, "run_times": {"this_calculation": ["revPBE+D3 single point, 5 runs (16 atoms): from 6 s (160 k-points, light settings) to 12 s (360 k-points) on 4 vCPUs (AMD EPYC), summing to 47 s.", "revPBE+D3 relaxation (16 atoms, 160 k-points, 7 steps): 17 s on 16 vCPUs (AMD EPYC).", "revPBE+D3 single point with band energies (16 atoms, 160 k-points, bands at 129 k-points): 11 s on 16 vCPUs (AMD EPYC).", "s-dftd3, D3 dispersion energies at several volumes (16 atoms): 2 s on 4 vCPUs (AMD EPYC).", "Together these used 11 vCPU-minutes."]}}